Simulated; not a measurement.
{"formula": "BaCa2SnI8", "space_group": "P2/m", "property": "Mössbauer parameters", "of": {"nucleus": "119Sn"}, "method": {"name": "r²SCAN+rVV10", "program": "dft", "known_error": "In our tests its isomer shifts missed 27 measured ones by 0.12 mm/s on average, and its splittings were typically a quarter off, and too large for tin(II)."}, "notes": ["The parameters are for atoms at rest. Velocities are for the γ ray of 23.87 keV. The splitting has the sign of eQVzz, for the excited level's tabulated quadrupole moment Q of −132 mb (Stone, IAEA, INDC(NDS)-0833, 2021).", "The isomer shift is against CaSnO₃ or SnO₂, from the density at the nucleus by a straight line that is fitted to the measured shifts of 27 sites. How well it ranks similar crystals hasn't been tested.", "Spin–orbit coupling is left out, which can move the gradients at and beside Sn and I. In our tests it moved some heavy elements' by next to nothing, and Bi's in Bi₂Se₃ by over half.", "The remaining notes are on the crystal's structure and ground state.", "The gap of a halide in r²SCAN+rVV10 is typically 25 to 35% too narrow, by our tests.", "With spin–orbit coupling a gap in r²SCAN+rVV10 is usually too narrow, so it needn't be nearer the real one than the gap without."], "values": {"sites": {"Sn": {"isomer_shift_mm_per_s": 4.06, "quadrupole_splitting_mm_per_s": -0.29, "Vzz_1e21_V_per_m2": 3.42, "asymmetry": 0.4, "Vzz_axis": "towards a neighbouring I"}}}, "structure": {"cell": {"a": 7.23, "b": 9.431, "c": 7.69, "beta": 90.11}, "sites": [["Ba", "1a", 0, 0, 0], ["Ca", "2l", 0.5, 0.2571, 0.5], ["Sn", "1b", 0, 0.5, 0], ["I", "2m", 0.2626, 0, 0.6331], ["I", "2n", 0.2494, 0.5, 0.6524], ["I", "4o", 0.2642, 0.2672, 0.159]], "relaxed_in": "r²SCAN+rVV10", "starting_structure": "a calculated one from the Alexandria database"}, "ground_state": {"method": "r²SCAN+rVV10", "program": "dft", "energy_above_hull_meV_per_atom": 67, "magnetic_order": "none"}, "notes_on_the_results": {"notes": ["By Löwdin's projections, Sn's valence shell holds 1.96 s and 1.62 p electrons, of which the p orbital along the axis of Vzz holds 0.52 electrons, and the two across it 0.55 each on average. These counts move charge from anions to cations, so they compare only between sites with like neighbours, and to about 0.03 electron. In our tests an imbalance of under 0.2 electron followed the gradient poorly. In a few test crystals an s electron was worth about +3.6 mm/s of shift, and a p electron −0.4."]}, "run_times": {"this_property": ["r²SCAN+rVV10 single point with electric field gradients (12 atoms, 72 k-points): 13 s on 16 vCPUs (Intel Xeon).", "r²SCAN+rVV10 single point (12 atoms, 72 k-points): 19 s on 16 vCPUs (Intel Xeon).", "Together these used 8.5 vCPU-minutes."]}}